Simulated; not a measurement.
{"formula": "BiGa2Al(BO3)4", "space_group": "C2", "property": "vacancy", "of": {"defect": "Ga vacancy", "charge": 0}, "method": {"name": "r²SCAN supercell, relaxed in a fixed cell", "program": "dft", "known_error": "In 25 pure metals the vacancy's energy was 0.3 eV from the measured one on average and up to 1.1 eV off, and five vacancies other than O's in compounds with a gap were 0.2 to 1.1 eV too low; no alloy or metallic compound was checked, and of magnetic compounds only two oxides, whose O vacancies were 0.3 and 0.9 eV too high."}, "notes": ["It is in a supercell of 120 atoms that repeats every 11.2 Å.", "In the compound the chemical potential of Ga is at most its element's, and wherever it is lower, the vacancy costs less by as much.", "Only the neutral defect was calculated, though in a crystal with a gap a charged one may cost less.", "The values leave out spin–orbit coupling.", "The remaining notes are on the crystal's structure and ground state.", "With spin–orbit coupling a gap in r²SCAN is usually too narrow, so it needn't be nearer the real one than the gap without."], "caution": "Some of these results are doubtful; see the notes after them.", "values": {"formation_energy_with_its_atom_put_in_its_element_eV": 10.11, "the_same_with_no_atom_moved_eV": 11.38, "element_as": "α-Ga (space group Cmce)", "change_of_net_moment_muB": 1.0}, "structure": {"cell": {"a": 7.351, "b": 9.45, "c": 6.007, "beta": 113.42}, "sites": [["Bi", "2a", 0, -0.0005, 0], ["Ga", "4c", 0.2248, 0.2219, 0.5557], ["Al", "2a", 0, 0.554, 0], ["B", "2b", 0, 0.4998, 0.5], ["B", "2b", 0, 0.9442, 0.5], ["B", "4c", 0.222, 0.2776, 0.0556], ["O", "2b", 0, 0.0896, 0.5], ["O", "2b", 0, 0.3535, 0.5], ["O", "4c", 0.0672, 0.5717, 0.3461], ["O", "4c", 0.0919, 0.8763, 0.3731], ["O", "4c", 0.1719, 0.2013, 0.2169], ["O", "4c", 0.1975, 0.421, 0.0286], ["O", "4c", 0.1999, 0.7031, 0.0842]], "relaxed_in": "r²SCAN", "starting_structure": "a calculated one from the Materials Project"}, "ground_state": {"method": "r²SCAN", "program": "dft", "energy_above_hull_meV_per_atom": 8, "magnetic_order": "none"}, "notes_on_the_results": {"notes": ["Relaxing moves the nearest atoms: 6 O by between 0.17 Å inwards and 0.28 Å outwards. That counts only the distance from the site, and the whole move is up to 0.87 Å. The distances that shorten by 0.4 Å or more, to under 3.6 Å, are 1 O–O from 2.90 to 1.45 Å, 2 Bi–O from 3.12 to 2.66 Å, 1 B–B from 3.07 to 2.62 Å, 2 B–O from 3.28 to 2.34 Å, 1 Ga–O from 4.09 to 3.44 Å, 1 Al–O from 4.13 to 3.49 Å and 4 more, which may include new bonds.", "The crystal's gap in r²SCAN is 4.57 eV, and the vacancy leaves 2.0 empty states in it, about 3.7 eV above the valence band, and 1.0 empty states about 0.1 eV above the valence band. Further empty levels lie down to about 0.3 eV under the conduction band, and its filled levels lie up to about 0.1 eV above the valence band.", "Many real oxides, nitrides and halides trap a hole on one or two anions beside a cation's vacancy, and a functional without exact exchange tends to spread it. So such a vacancy's empty levels may lie much deeper in the gap, and nothing here shows that it is a shallow acceptor.", "A learned potential (PET-OMat) gave DFT its first guess. It also pushed the atoms around this vacancy to look for other minima, and the lowest that it reached in that way led DFT to the form that counts. Such a search can miss a still lower one. Eight further starting structures for DFT had a new bond between two of the vacancy's anions, or one anion moved into the empty site. Those gave no clearly lower form. Also relaxed: the same site from its first guess, 0.10 eV higher (its largest move is O's 0.42 Å and its shortest new contact is Bi–O at 2.57 Å); the same site from a starting structure with an anion in the empty site, 0.69 eV higher (its largest move is O's 1.46 Å, its shortest new contact is O–O at 1.34 Å and its highest filled level lies about 0.4 eV above the valence band); the same site from a starting structure with an anion in the empty site, 1.53 eV higher (its largest move is O's 2.59 Å, its shortest new contact is O–O at 1.36 Å and its highest filled level lies about 0.6 eV above the valence band); the same site from a starting structure with an anion in the empty site, 2.16 eV higher.", "The remaining notes are on the crystal's structure and ground state.", "Without spin–orbit coupling, a wide gap in r²SCAN of an oxide of Bi is typically within about 10% of the measured edge of absorption."]}, "run_times": {"this_property": ["The learned potential PET-OMat, relaxations of a supercell with a vacancy (119 atoms, 1 defect position): 3.7 min on 16 vCPUs (AMD EPYC).", "r²SCAN relaxation in a fixed cell, 23 runs (8 k-points): from 58 s (119 atoms, 7 steps) to 3.5 min (119 atoms, spin-polarised, 8 steps) on 16 vCPUs, summing to 42 min.", "r²SCAN single point, 38 runs: from 26 s (20 atoms, 162 k-points) to 3.2 min (119 atoms, 8 k-points, spin-polarised) on 16 vCPUs, summing to 47 min.", "r²SCAN single point (20 atoms, 48 k-points): 29 s on 4 vCPUs (Intel Xeon).", "Together these used 25 vCPU-hours.", "Its runs, timed or not, include those on the perfect crystal, but not any shared ones behind its element's energy."]}}